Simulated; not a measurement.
{"formula": "Mg3NbRh4", "space_group": "Pmmm", "property": "optical response and colour of a metal", "method": {"name": "r²SCAN", "program": "dft", "known_error": "In our tests on 21 metals, its reflectance near 633 nm missed the measured one by 4 percentage points in the median, but by 19 to 28 in copper, TiN and AuAl₂, and in an earlier test by 38 in VN."}, "notes": ["The spectrum is that of independent particles, without local fields or spin–orbit coupling. The free electrons' damping isn't calculated, but taken as 0.1 eV. The transitions between bands are smeared by 0.1 eV, and their lifetimes, which would smooth peaks and dips, are left out.", "A reflectance is a flat surface's at normal incidence, and the colour is that of its mirror reflection in daylight. They and ε are means over polarisations. The film is free-standing and has that mean ε, and the sunlight is AM1.5G. The sphere is far smaller than the wavelength, and a value for a range is a mean over photon energy.", "The lowest plasmon is taken as the first energy at which ε₁ rises through zero with an ε₂ under 2, or under 5 if that zero is sharp. The strongest peak of energy loss can lie far higher. Over 8 eV ε₁ often grazes zero, so the plasmon can be many eV wide, and another zero could have counted. Its energy hasn't been tested against measurement."], "values": {"unscreened_plasma_energy_of_free_electrons_eV": 3.77, "least_unscreened_plasma_energy_over_polarisations_eV": 3.25, "polarisation_of_plasmon_and_onset": "along b", "lowest_plasmon_eV": 14.61, "interband_onset_eV": null, "reflectance_percent": {"450 nm": 55, "550 nm": 56, "633 nm": 57, "650 nm": 57}, "permittivity_at_633_nm": {"ε1": 1.8, "ε2": 25}, "interband_ε2": {"0.5 eV": 44, "0.75 eV": 45, "1 eV": 33, "1.25 eV": 29, "1.5 eV": 30, "2 eV": 24, "3 eV": 19, "5 eV": 8.5}, "colour_CIELAB": {"L*": 79, "a*": 2, "b*": 0, "C*": 2}, "sunlight_absorbed_by_an_opaque_piece_percent": 42, "daylight_through_a_10_nm_film_percent": 19, "width_of_hyperbolic_range_eV": 0.0, "absorption_of_a_small_sphere_in_water_um2_per_um3": {"400 to 700 nm": 12, "700 to 1350 nm": 4.4}, "mean_interband_ε2_from_800_to_2500_nm": 36}, "structure": {"cell": {"a": 3.186, "b": 4.399, "c": 8.65}, "sites": [["Mg", "1a", 0, 0, 0], ["Mg", "2r", 0, 0.5, 0.2426], ["Nb", "1c", 0, 0, 0.5], ["Rh", "1f", 0.5, 0.5, 0], ["Rh", "1h", 0.5, 0.5, 0.5], ["Rh", "2s", 0.5, 0, 0.2647]], "relaxed_in": "r²SCAN", "starting_structure": "a calculated one from the Alexandria database"}, "ground_state": {"method": "r²SCAN", "program": "dft", "energy_above_hull_meV_per_atom": 34, "magnetic_order": "none"}, "notes_on_the_results": {"notes": ["The free electrons' plasma energy is 3.77 eV (3.3 along a, 4.1 along b and 3.9 along c). The plasmon is given for light polarised along b, where the crystal conducts best. That polarisation's ε₁ first rises through zero at 2.54 eV, but with an ε₂ of 17 that is too damped to count as a plasmon. The lowest zero that is sharp, or has little loss, is the plasmon at 14.61 eV.", "For light polarised along b, the ε₂ of the transitions between bands is already over 1 at 0.3 eV, the lowest energy that is looked at, so no onset is given. A clear window, in which it stays under 1 just above the plasmon, is looked for only where the plasmon lies under 5 eV.", "At 633 nm, by axis, ε is 8.8 + 25i along a, −5.5 + 25i along b and 2.2 + 25i along c. Depending on the polarisation, it reflects 53% along a, 61% along b and 56% along c, a contrast of 8 points.", "The absorption of a small sphere of it in water has no strong, clear peak between 0.5 and 5 eV, but rises to 65 μm² per μm³ by 5 eV. The sphere's plasmon needs ε₁ near −3.5 and a small ε₂.", "From 0.45 eV to 2.69 eV, ε₁ is negative for one polarisation and positive for another, and that is the widest of several such stretches. But to count as hyperbolic it has to be larger in size than ε₂ in both, and no such range is 0.05 eV wide. Within that stretch it comes nearest at 2.08 eV, where ε is 8.1 + 27i along a, −6.1 + 21i along b and 1.7 + 24i along c.", "The remaining notes are on the crystal's structure and ground state.", "The crystal lies 34 meV per atom above another structure of this formula, one built by analogy with a form of Mg₃Rh₄As, in space group I4/mmm."]}, "run_times": {"this_property": ["r²SCAN single point with independent-particle optics (8 atoms, 504 k-points, 252-point k-mesh for the optics, 119 bands, k·p interpolation between the k-points): 69 s on 4 vCPUs (AMD EPYC)."]}}